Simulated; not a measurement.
{"formula": "Ta4AlC3", "space_group": "P6_3/mmc", "property": "lattice thermal conductivity", "of": {"temperature_K": 600}, "method": {"name": "the phonons' Boltzmann equation with three-phonon, four-phonon and isotope scattering but none by electrons, and wave-like tunnelling between branches, on forces from r²SCAN", "program": "The DFT code, phono3py 4.13 and FourPhonon 1.3, with our own scripts for the force constants", "known_error": "In our test on six metals, against the lattice's part in published calculations that have the electrons' scattering, three came within 15% and three were about 2 to 4 times too high, and four carbides and nitrides that we checked for their high values were 4 to 9 times too high."}, "notes": ["The crystal is taken as perfectly ordered, and any mixing of its elements on one kind of site, as in a solid solution, would usually lower the conductivity, and greatly if their masses differ widely.", "The conductivity is a mean over directions, for the perfect lattice as it is at 0 K, whether or not that survives to this temperature.", "The force constants were fitted to the forces in 54 randomly displaced supercells, without the long-range forces of Born charges, which need a gap.", "In r²SCAN the crystal has no gap, or one of under 0.1 eV. Heat that electrons carry, which is most of a good metal's, is left out, and so is their scattering of phonons. In our test, InAs, InSb and black phosphorus, whose calculated gaps are under 0.1 eV, came within 13% of their measured conductivities. Cu, TiC and θ-TaN came within 15% of the lattice's part in published calculations that have that scattering, but W was 4 times as high. Al was about 2 to 3.5 times as high as published even without it.", "The strongest bonds set the cubic forces' share, which says little of a loosely held atom.", "The carriers' medians are weighted by the heat that each mode carries, and that of the free path needn't be the product of the other two. These medians follow whichever modes still carry the heat, so more scattering can raise them.", "The carriers' speed along a direction is only its part that way, and the figures that name no direction are of the mean.", "Branches are counted from the lowest at each wavevector.", "The phonons' mesh has 507 wavevectors, and a listed mode's share of the heat is that of all its equivalent wavevectors together. The modes nearest Γ also stand for the longer waves that the mesh misses, so their shares, and those of the lowest frequencies, depend on the mesh. The four-phonon rates are sampled at random, so the lifetime and share of a mode that is scattered mostly that way can be far off.", "Tunnelling between branches is in the conductivity, and is left out of the shares of the heat and of the medians. Tunnelling isn't calculated again for any figure in grains, with one isotope or without four-phonon scattering.", "The grains' walls are taken to scatter every phonon.", "The heat capacity and the diffusivity too are the vibrations' alone.", "The supercells' electrons are smeared by 0.2 eV, which weakens any anomaly that comes from the Fermi surface.", "Wavevectors q are in the reciprocal axes of the conventional cell.", "The values leave out spin–orbit coupling."], "caution": "Some of these results are doubtful; see the notes after them.", "structure": {"cell": {"a": 3.125, "c": 24.168}, "sites": [["Ta", "4e", 0, 0, 0.1574], ["Ta", "4f", "1/3", "2/3", 0.0553], ["Al", "2c", "1/3", "2/3", 0.25], ["C", "2a", 0, 0, 0], ["C", "4f", "1/3", "2/3", 0.6079]], "relaxed_in": "r²SCAN", "starting_structure": "a measured one from the Crystallography Open Database"}, "values": {"conductivity_W_per_m_K": 15, "conductivity_by_axis_W_per_m_K": {"a": 20, "b": 20, "c": 5.5}, "isotopically_pure_conductivity_W_per_m_K": 15, "conductivity_in_100_nm_grains_W_per_m_K": 10, "lattice_thermal_diffusivity_mm2_per_s": 5.1, "isochoric_heat_capacity_MJ_per_m3_K": 3.0, "heat_carriers": {"median_free_path_nm": 40, "median_speed_km_per_s": 2.0, "median_lifetime_ps": 20, "percent_of_heat_capacity_that_carries_half_the_heat": 4.2}, "heat_carriers_along_the_best_direction": {"median_speed_km_per_s": 1.6, "median_lifetime_ps": 20, "percent_of_heat_capacity_that_carries_half_the_heat": 2.8}, "heat_carriers_along_the_worst_direction": {"median_speed_km_per_s": 1.4, "median_lifetime_ps": 25, "percent_of_heat_capacity_that_carries_half_the_heat": 0.44}, "frequency_below_which_heat_is_carried_cm-1": {"50%": 120, "90%": 167}, "percent_of_heat_by_frequency_cm-1": {"0 to 40": 10, "40 to 60": 6, "60 to 80": 8, "80 to 100": 14, "100 to 120": 13, "120 to 140": 18, "140 to 160": 17, "160 to 180": 10, "over 180": 4}, "percent_of_heat_by_branch": {"1": 7, "2": 8, "3": 7, "4": 5, "5": 9, "6": 6, "7 to 48": 56}, "modes_that_carry_the_most_heat": [{"branch": 5, "at": "q = (1/13, 0, 1/3)", "equivalent_wavevectors": 12, "frequency_cm-1": 61, "speed_km_per_s": 5.2, "lifetime_ps": 20, "percent_of_heat": 3.2}, {"branch": 5, "at": "q = (1/13, 0, 0)", "equivalent_wavevectors": 6, "frequency_cm-1": 57, "speed_km_per_s": 5.6, "lifetime_ps": 20, "percent_of_heat": 2.2}, {"branch": 1, "at": "q = (1/13, 0, 1/3)", "equivalent_wavevectors": 12, "frequency_cm-1": 37, "speed_km_per_s": 3.3, "lifetime_ps": 33, "percent_of_heat": 2.1}, {"branch": 3, "at": "q = (0, 0, 1/3)", "equivalent_wavevectors": 2, "frequency_cm-1": 25, "speed_km_per_s": 5.4, "lifetime_ps": 120, "percent_of_heat": 1.8}, {"branch": 2, "at": "q = (1/13, 0, 1/3)", "equivalent_wavevectors": 12, "frequency_cm-1": 38, "speed_km_per_s": 3.5, "lifetime_ps": 26, "percent_of_heat": 1.8}, {"branch": 8, "at": "q = (1/13, 1/13, 0)", "equivalent_wavevectors": 6, "frequency_cm-1": 94, "speed_km_per_s": 4.7, "lifetime_ps": 32, "percent_of_heat": 1.5}, {"branch": 1, "at": "q = (1/13, 0, 0)", "equivalent_wavevectors": 6, "frequency_cm-1": 34, "speed_km_per_s": 3.5, "lifetime_ps": 34, "percent_of_heat": 1.4}, {"branch": 2, "at": "q = (1/13, 0, 0)", "equivalent_wavevectors": 6, "frequency_cm-1": 36, "speed_km_per_s": 3.7, "lifetime_ps": 26, "percent_of_heat": 1.3}], "heat_capacity_weighted_anharmonic_linewidth_percent_of_frequency": 0.84, "cubic_forces_at_classical_thermal_displacements_percent_of_harmonic": 17, "four_phonon_percent_of_heat_carrying_phonons_scattering": 19, "tunnelling_percent_of_conductivity": 1}, "ground_state": {"method": "r²SCAN", "program": "dft", "energy_above_hull_meV_per_atom": 4, "magnetic_order": "none"}, "notes_on_the_results": {"notes": ["Its phonons live so long that scattering by electrons, which is left out, may well dominate. So the conductivity may be several times too high, and fall too fast with temperature.", "The conductivity would be 34% higher without four-phonon scattering, and 7% lower in the relaxation-time approximation.", "Our own correction for the longest sound waves, which phono3py's mesh samples poorly, gives 6% of the conductivity.", "A separate calculation of its harmonic spectrum, by frozen waves, found no imaginary mode at its own wavevectors.", "The remaining notes are on the crystal's structure and ground state.", "Learned potentials relaxed some other structures of this formula and put them higher, and DFT didn't calculate them, so one may still be lower."]}, "run_times": {"this_property": ["Drawing of randomly displaced supercells: 1 s on 4 vCPUs (Intel Xeon).", "r²SCAN single point, 58 runs: from 12 s (48 atoms, 24 k-points) to 5.3 min (80 atoms, 70 k-points) on 16 vCPUs, summing to 48 min.", "phono3py and FourPhonon, phonon Boltzmann transport with three-phonon scattering and randomly sampled four-phonon processes, after a fit of force constants to given forces (16 atoms, 507 three-phonon q-points): 5.3 min on 16 vCPUs (AMD EPYC).", "Together these used 14 vCPU-hours."]}}